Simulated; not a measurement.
{"formula": "Y2As", "space_group": "Cmcm", "property": "magnetic ground state among collinear orders", "method": {"name": "r²SCAN+rVV10", "program": "dft", "known_error": "On metals with no moment on V to Ni or in an f shell in our tests, it told rightly whether a magnet has a net moment or is an antiferromagnet in 4 of 7, gave moments to 7 of 18 that have no magnetic order, and made weak magnets' moments several times too large. Its competing phases and elements may have used any of our builds. Put on one zero, their energies agreed within 0.13 meV per atom in nine of ten, but about one magnetic run in fifty ended in another state."}, "notes": ["The moments are spins alone, and a site's is that within a sphere whose radius is about 0.4 of its atom's shortest bond.", "A label such as Y1 counts that element's sites, in the structure's order.", "The polarisation is averaged over about 0.1 eV."], "caution": "Some of these results are doubtful; see the notes after them.", "structure": {"cell": {"a": 3.932, "b": 12.934, "c": 6.012}, "sites": [["Y", "4a", 0, 0, 0], ["Y", "4c", 0, 0.2919, 0.25], ["As", "4c", 0, 0.6316, 0.25]], "relaxed_in": "r²SCAN+rVV10", "starting_structure": "a calculated one from the Alexandria database"}, "values": {"magnetic_order": "ferromagnetic", "kind_of_order_is_decided_in_this_method": true, "net_moment_μB_per_formula_unit": 0.67, "magnetisation_T": 0.1, "site_moments_μB": {"Y1": 0.22, "Y2": 0.1}, "spin_polarisation_at_fermi_level_percent": 22, "list_of_orders": [{"order": "parallel spins", "energy_meV_per_magnetic_atom": 0}, {"order": "spins opposed in none of the Y1–Y1 pairs at 3.93 Å and all at 6.76 Å", "energy_meV_per_magnetic_atom": 5.3}, {"order": "spins opposed in all of the Y1–Y1 pairs at 3.93 Å and half at 6.76 Å", "energy_meV_per_magnetic_atom": 5.3}, {"order": "no moments", "energy_meV_per_magnetic_atom": 24}]}, "ground_state": {"method": "r²SCAN+rVV10", "program": "dft", "energy_above_hull_meV_per_atom": 124}, "notes_on_the_results": {"notes": ["By their coarse meshes of k-points, the list's energies can be several meV off.", "DFT often gives a metal weak moments that the real one lacks, so this one's may not be real.", "This is the lowest state found from ten collinear starts. The list's distances and energies, per magnetic atom, are from rougher runs with fewer k-points, on the structure relaxed from parallel spins. With the two compared states relaxed and with the full k-points, the best other state (spins opposed in all of the pairs at 3.93 Å and half at 6.76 Å) lies 6.0 meV per magnetic atom higher. The atoms that count as magnetic here are half of the Y."]}}